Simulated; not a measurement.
{"formula": "Hf3Mo2Ag", "space_group": "P4/mmm", "property": "orbital make-up of the electronic states", "method": {"name": "r²SCAN, with Löwdin's projections of the states", "program": "our DFT code", "known_error": "In our tests on 61 crystals, our DFT code and VASP agreed within 0.05 eV on a centre and 1 point on a share nine times in ten, but another choice of orbitals often changes a share by 10 to 60% of itself, and typically moves a centre by 0.1 eV, or by 0.3 for an early metal's d and 0.7 for a metal's p."}, "notes": ["Our DFT code projects the states on free atoms' orbitals, made orthogonal by Löwdin's method, and our own script averages over energy, so counts and shares are approximate.", "A shell's centre is the mean energy of the middle 80% of its filled states, over all its element's atoms, and its marks are the means around their 10% and 90% points. Its count includes its share of the bonds, so a formally empty shell has one too.", "Energies are from the Fermi level, and states are counted down to −12 eV, or −17 for Hf 5d and Mo 4d. A shell may have gaps between its marks, so its centre is a mean and needn't be a level. Weight in a distant band can pull a mark far out, and the centre too.", "Densities of states are of both spins, and are converged to about 5%, except beside narrow peaks and in dips. Those at the Fermi level are averaged over about 0.1 eV, so beside a steep edge they take in its tail.", "The rest of the states lies in shells that aren't named, such as most elements' outer s, or in no orbital, as between the atoms. Most metals' empty p shells aren't projected on, so their neighbours' counts and shares take in part of that weight.", "These states are calculated without spin–orbit coupling, which would split Hf 5d."], "structure": {"cell": {"a": 3.353, "c": 9.992}, "sites": [["Hf", "1a", 0, 0, 0], ["Hf", "2g", 0, 0, 0.3165], ["Mo", "2h", 0.5, 0.5, 0.1683], ["Ag", "1d", 0.5, 0.5, 0.5]], "relaxed_in": "r²SCAN", "starting_structure": "a calculated one from the Alexandria database"}, "values": {"filled_shells": {"Hf 5d": {"electrons_per_atom": 3.0, "centre_eV": -1.79, "lower_mark_eV": -4.1, "upper_mark_eV": -0.4}, "Mo 4d": {"electrons_per_atom": 5.4, "centre_eV": -1.56, "lower_mark_eV": -3.2, "upper_mark_eV": -0.4}, "Ag 4d": {"electrons_per_atom": 9.7, "centre_eV": -5.53, "lower_mark_eV": -6.0, "upper_mark_eV": -4.6}}, "states_at_the_fermi_level_per_eV_per_atom": 0.82, "mean_states_per_eV_per_atom_in_ranges_from_the_fermi_level": {"−1.5 to 0 eV": 1.24, "−0.3 to 0 eV": 0.98, "0 to 0.3 eV": 0.78, "0 to 1.5 eV": 0.58}, "shares_at_the_fermi_level_percent": {"Mo 4d": 48, "Hf 5d": 35, "Ag 4d": 1, "the rest": 16}, "states_at_the_fermi_level_per_eV_per_atom_of_its_element": {"Hf 5d": 0.58, "Mo 4d": 1.17, "Ag 4d": 0.056}}, "ground_state": {"method": "r²SCAN", "program": "our DFT code", "energy_above_hull_meV_per_atom": 87, "magnetic_order": "none"}, "notes_on_the_results": {"notes": ["Within 1.5 eV of the Fermi level the density of states, per eV and atom and averaged over about 0.1 eV, is highest (1.58) at −0.80 eV. It stays above half of that from −1.68 to +0.08 eV, which reaches beyond those 1.5 eV. Within 1.5 eV of the Fermi level it is lowest (0.16) at +1.35 eV."]}, "run_times": {"this_property": ["Our DFT code, r²SCAN single point with density of states (6 atoms, 484 k-points, 2,800-point k-mesh for the density of states): 90 s on 4 vCPUs (Intel Xeon)."]}}